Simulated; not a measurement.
{"formula": "TaTe2Br6", "space_group": "P-1", "property": "band gap", "method": {"name": "HSE06, without phonons or spin–orbit coupling, but for the values that name the coupling", "program": "dft", "known_error": ""}, "notes": ["The change that spin–orbit coupling makes to the gap is from HSE06 made self-consistent with it.", "Coordinates of k are in the reciprocal axes of the conventional cell."], "values": {"band_gap_eV": 1.31, "gap_type": "indirect", "valence_top_at": "zone-boundary point k = (0.5, 0.5, 0.5)", "conduction_bottom_at": "zone-boundary point k = (0.5, 0, 0.5)", "least_direct_gap_eV": 1.35, "least_direct_gap_at": "zone-boundary point k = (0.5, 0.5, 0.5)", "band_gap_with_spin_orbit_eV": 1.36, "least_direct_gap_with_spin_orbit_eV": 1.41}, "structure": {"cell": {"a": 6.737, "b": 7.038, "c": 12.539, "alpha": 85.46, "beta": 82.26, "gamma": 85.58}, "sites": [["Ta", "2i", 0.2065, 0.1753, 0.1816], ["Te", "2i", 0.2543, 0.6547, 0.53], ["Te", "2i", 0.4308, 0.3457, 0.6297], ["Br", "2i", 0.0369, 0.4925, 0.2558], ["Br", "2i", 0.0925, 0.2531, 0.0061], ["Br", "2i", 0.1155, 0.9776, 0.7466], ["Br", "2i", 0.3032, 0.0936, 0.3781], ["Br", "2i", 0.3789, 0.8698, 0.1302], ["Br", "2i", 0.4856, 0.6483, 0.8634]], "relaxed_in": "r²SCAN+rVV10", "starting_structure": "a measured one from the Crystallography Open Database"}, "ground_state": {"method": "r²SCAN+rVV10", "program": "dft", "energy_above_hull_meV_per_atom": 11, "band_gap_eV": 0.97, "band_gap_with_spin_orbit_eV": 1.01, "magnetic_order": "none"}, "run_times": {"this_property": ["HSE06 single point with band energies (18 atoms, 24 k-points, bands at 4 k-points): 29 s on 32 vCPUs (Intel Xeon).", "HSE06 single point with band energies (18 atoms, 8 k-points, bands at 2 k-points): 40 s on 16 vCPUs (Intel Xeon).", "HSE06 single point (18 atoms, 24 k-points): 25 s on 32 vCPUs (Intel Xeon).", "HSE06+SOC single point with band energies (18 atoms, 8 k-points, bands at 2 k-points): 94 s on 32 vCPUs (Intel Xeon).", "Together these used 90 vCPU-minutes."]}}